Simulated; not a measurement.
{"subject": "Diffusion of one V adatom on Pt(111)", "series": ["Adatoms on Pt(111), in which the adatom changes", "V adatoms on metals' close-packed faces, in which the substrate's metal changes"], "substrate": "The cell has Pt₆₄ and one adatom, in 11.10 × 11.10 Å at 60°, and is 22.3 Å high. It was cut from the fcc crystal (a = 3.926 Å in r²SCAN+rVV10), with close-packed rows along x, and its lowest 32 atoms are held. The clean slab was relaxed in each semilocal method, also from one random shake, which found nothing lower by over 0.02 eV. No other reconstruction was tried, whatever the real face does.", "method": {"r²SCAN+rVV10": "Plane-wave PAW in the DFT code, with a cutoff of 570 eV (the middle of a smooth one), 3 × 3 k-points centred on Γ, Gaussian smearing of 0.15 eV extrapolated to zero, and a dipole correction. Spin is collinear, with a free moment. Each site and saddle is converged to 0.03 eV/Å on DFT's own forces, and each saddle's DFT curvature along its path is negative or nearly zero, unless a doubt says otherwise. Forces had an SCF tolerance of 1e-6 eV an atom, which is looser than the default. Each energy had the default, and the program's search for lower electronic states.", "PBEsol": "Converged in the same way at its own lattice constant (-0.2%), with a cutoff of 420 eV. r²SCAN+rVV10's points didn't give its barriers, so it had a search of its own, from those paths.", "RPBE": "Converged in the same way at its own lattice constant (+1.7%), with a cutoff of 420 eV. r²SCAN+rVV10's points didn't give its barriers, so it had a search of its own, from those paths.", "search": "The learned potential PET-OMat-S v1.0.0, corrected to this case's 15 r²SCAN+rVV10 points, proposed the structures. From 6 unlike places it found 2 sites and traced 1 path between sites, and 4 exchanges with one surface atom, of which DFT followed the lowest if it came within about 0.6 eV of the hops. Every energy here is DFT's, but which sites a saddle joins, and the stability of each point in other directions, rest on that corrected potential. An exchange that DFT didn't follow can still end far below the adatom's lowest site.", "left_out": "The energies have no zero-point or thermal part, and no spin–orbit coupling. The cell is neutral, and the surface has no defects but those named."}, "known_errors": ["Against 87 measured barriers on flat faces, mostly of metals, r²SCAN+rVV10's median error is 26% (0.08 eV), more often too high than too low, which misses our mark of 20%. Between cases that share an adatom or a substrate and differ by over 0.1 eV, it has the right order in 169 of 186 pairs, with a mean error of 47% of the mean difference. The measurements have errors too, and those of different laboratories sometimes differ severalfold. On the 67 that all three have, the median errors are 25% in r²SCAN+rVV10, 26% in PBEsol and 19% in RPBE.", "Against 26 measured adsorption energies of metal atoms, nearly all on metals, r²SCAN+rVV10's median error is 26% (0.53 eV; always guessing the measured median gives 15%), and it binds too strongly in 21. That misses our mark of 10%.", "A harder search from other starts, begun on another potential, was made for 24 random cases of this sort. It changed none of 31 barriers by over 0.03 eV, and 2 more had a value in only one of the searches. Rearranged structures are only met by chance, and it met one over 0.1 eV below the usual search's lowest in 1 of those cases. In one its lowest site was 1.6 eV (20%) higher.", "In 15 random cases on flat metals, two more layers with a finer k-mesh and more vacuum changed barriers by a mean of 0.01 eV (2% of their mean size) and at most 0.03 eV, and adsorption energies by a mean of 0.04 eV (1% or less of their mean size) and at most 0.14 eV. In 1 case the larger cell gave no barrier. In one more the two cells' lowest sites were unlike structures, 2.8 eV apart.", "In 11 random cases on flat metals, a wider cell changed barriers by a mean of 0.01 eV (3% of their mean size) and at most 0.07 eV, and adsorption energies by a mean of 0.04 eV (1% of their mean size) and at most 0.11 eV. In one more the two cells' lowest sites were unlike structures, 1.1 eV apart."], "meanings": "An adsorption energy is from the clean slab and the free atom, and is negative where the atom binds. A barrier for hopping is the highest saddle on the lowest route that was found from the adatom's lowest site to a copy of it, less that site's energy. A structure counts as rearranged, and not as a site, if an atom of the slab has left its place, or if the adatom lies over 2 Å below where it would touch the slab from above (by covalent radii). In an exchange the adatom takes a surface atom's place, and that atom becomes the adatom. Its barrier also counts from the lowest site.", "doubts": ["Some of these results are doubtful; see the notes after them."], "energies_eV": {"barrier for hopping, in the easiest direction": {"r²SCAN+rVV10": 0.212, "PBEsol": 0.401, "RPBE": 0.377}, "barrier for exchange with a surface atom": {"RPBE": 0.972}, "adsorption energy": {"r²SCAN+rVV10": -5.102, "PBEsol": -5.937, "RPBE": -4.967}}, "agreement_between_methods": ["The barrier for hopping spans 0.189 eV among these 3 methods, or 57% of their mean size.", "The adsorption energy spans 0.970 eV among these 3 methods, or 18% of their mean size.", "They agree on the sign of each energy that more than one of them gives."], "rates_per_second": {"about": "At 25, 100, 250 and 400 °C, for crossing one copy of that saddle from the site that its barrier counts from, by transition-state theory with no tunnelling or recrossing. Every method takes r²SCAN+rVV10's prefactors, which treat the adatom alone, on a held slab, as a quantum harmonic oscillator. The prefactors haven't been checked against measurements, and an error of 0.1 eV in a barrier changes a rate 49-fold at 25 °C and 5.6-fold at 400 °C.", "hopping, in the easiest direction": {"prefactor": "3.2e12, 3.2e12, 3.2e12, 3.2e12 (from vibrations of 4.6, 4.6 and 6.4 THz at the site, and 6.2 and 6.8 THz across the saddle)", "r²SCAN+rVV10": "8.3e8, 4.3e9, 2.9e10, 8.2e10", "PBEsol": "5.3e5, 1.2e7, 4.3e8, 3.2e9", "RPBE": "1.3e6, 2.6e7, 7.4e8, 4.8e9", "fastest_over_slowest": "1.6e3, 3.6e2, 66, 26"}, "exchange with a surface atom": {"prefactor": "3.2e12, 3.2e12, 3.2e12, 3.2e12 (assumed to be that for hopping in the easiest direction, so these rates may be tenfold off or more)", "RPBE": "1.2e-4, 2.4e-1, 1.4e3, 1.7e5"}}, "routes_in_r²SCAN+rVV10": {"barrier for hopping, in the easiest direction": "Routes of this height span the whole plane. On the corrected potential one of them has 2 moves, of 1.6 and 1.6 Å, and advances by (1.4, -2.4) Å."}, "sites_and_saddles_in_r²SCAN+rVV10": {"lowest site": {"place": "an hcp hollow (above an atom of the second layer)", "nearest_neighbours_A": "1 Pt at 2.32, 2 Pt at 2.33", "height_over_the_clean_slab's_outermost_atom_A": 1.59, "most_displaced_atom_of_the_slab": "Pt, by 0.16 Å", "adatom's_Bader_charge_e": 1.2, "adatom's_Hirshfeld_moment_muB": -1.64, "cell's_moment_muB": 2.82, "change_in_the_work_function_eV": -0.88, "atoms_around_the_adatom_A": "V 0.00 0.00 0.00; Pt 1.52 0.88 -1.53; Pt -1.52 0.88 -1.53; Pt 0.00 -1.75 -1.53; Pt -2.79 -1.61 -1.58; Pt 2.79 -1.61 -1.58; Pt 0.00 3.22 -1.58; Pt 0.00 0.00 -3.78"}, "saddle of the hop": {"energy_over_the_lowest_site_eV": 0.212, "place": "a bridge", "nearest_neighbours_A": "2 Pt at 2.27", "height_over_the_clean_slab's_outermost_atom_A": 1.65, "most_displaced_atom_of_the_slab": "Pt, by 0.20 Å", "adatom's_Bader_charge_e": 1.19, "adatom's_Hirshfeld_moment_muB": -1.84, "cell's_moment_muB": 1.61, "change_in_the_work_function_eV": -0.97, "adatom's_rough_share_of_the_motion_along_the_path": 0.87, "atoms_around_the_adatom_A": "V 0.00 0.00 0.00; Pt 0.75 1.39 -1.63; Pt -0.83 -1.35 -1.63; Pt 2.01 -1.16 -1.52; Pt -2.08 1.20 -1.54; Pt -0.74 0.43 -3.87; Pt 3.47 1.24 -1.64; Pt 0.66 -3.63 -1.64; Pt -0.75 3.68 -1.65; Pt -3.56 -1.19 -1.65"}, "other site 1": {"energy_over_the_lowest_site_eV": 0.003, "place": "an fcc hollow (above no atom of the second layer)", "nearest_neighbours_A": "3 Pt at 2.31", "height_over_the_clean_slab's_outermost_atom_A": 1.59, "most_displaced_atom_of_the_slab": "Pt, by 0.20 Å", "adatom's_Bader_charge_e": 1.2, "adatom's_Hirshfeld_moment_muB": -1.46, "cell's_moment_muB": 2.75, "change_in_the_work_function_eV": -0.86, "atoms_around_the_adatom_A": "V 0.00 0.00 0.00; Pt 1.53 -0.88 -1.48; Pt 0.00 1.77 -1.48; Pt -1.53 -0.88 -1.48; Pt 2.79 1.61 -1.58; Pt 0.00 -3.22 -1.58; Pt -2.79 1.61 -1.58; Pt 1.37 0.79 -3.81; Pt 0.00 -1.58 -3.81; Pt -1.37 0.79 -3.81"}}, "in_the_other_searches": {"PBEsol": {"lowest site": {"place": "an fcc hollow (above no atom of the second layer)", "nearest_neighbours_A": "3 Pt at 2.25", "size_of_the_adatom's_moment_muB": 0.0}, "saddle of the easiest hop": {"place": "a bridge", "nearest_neighbours_A": "2 Pt at 2.21, 1 Pt at 2.65", "size_of_the_adatom's_moment_muB": 0.0}}, "RPBE": {"lowest site": {"place": "an fcc hollow (above no atom of the second layer)", "nearest_neighbours_A": "3 Pt at 2.28", "size_of_the_adatom's_moment_muB": 0.0}, "saddle of the easiest hop": {"place": "a bridge", "nearest_neighbours_A": "2 Pt at 2.24, 1 Pt at 2.66", "size_of_the_adatom's_moment_muB": 0.0}}}, "clean_surface": {"work_function_eV": {"r²SCAN+rVV10": 5.83, "PBEsol": 5.81, "RPBE": 5.55}, "top_layer's_d_band_centre_from_the_Fermi_level_eV": {"r²SCAN+rVV10": {"Pt": -2.36}}}, "free_atom": {"moment_muB": {"r²SCAN+rVV10": 5.0, "PBEsol": 5.0, "RPBE": 5.0}, "has_fractional_occupations_in": ["PBEsol"], "note": "Each is that method's lowest state, while the real atom has 3 unpaired electrons (by ASE's table)."}, "notes_on_the_results": {"doubts": ["For the clean slab, the program warned in r²SCAN+rVV10 that it couldn't rule out a lower magnetic state.", "The methods give the adatom unlike spins at its lowest site, with 1.6 μB in r²SCAN+rVV10, 0.0 μB in PBEsol and 0.0 μB in RPBE."]}, "run_times": ["r²SCAN+rVV10 relaxation of a bulk metal in the DFT code (1 atoms): 10 s on 8 vCPUs (AMD EPYC).", "r²SCAN+rVV10 relaxation of a clean slab (64 atoms): 1,161 s on 16 vCPUs (AMD EPYC).", "search for sites and paths on the learned potential PET-OMat-S v1.0.0 (65 atoms): 93 s on 8 vCPUs (AMD EPYC).", "r²SCAN+rVV10 single points that steer the search in the DFT code, 5 runs (65 atoms): 19 to 58 s each on one H100.", "search for sites and paths on the learned potential PET-OMat-S v1.0.0, corrected to the DFT points so far, 7 runs (65 atoms): 67 to 160 s each on 8 vCPUs (AMD EPYC, Intel Xeon).", "r²SCAN+rVV10 points that settle a minimum, and its search for lower states, in the DFT code, 2 runs (65 atoms): 55 to 72 s each on one H100.", "r²SCAN+rVV10 points that settle a saddle, and its search for lower states, in the DFT code (65 atoms): 95 s on one H100.", "r²SCAN+rVV10 single point of a clean slab, with the search for lower states, in the DFT code (64 atoms): 1,027 s on 16 vCPUs (AMD EPYC).", "r²SCAN+rVV10 states of a free atom in the DFT code (1 atoms): 83 s on 8 vCPUs (AMD EPYC).", "r²SCAN+rVV10 single points for the adatom's vibrations in the DFT code, 2 runs (65 atoms): 57 to 65 s each on one H100.", "PBEsol relaxation of a bulk metal in the DFT code (1 atoms): 7 s on 8 vCPUs (AMD EPYC).", "PBEsol relaxation of a clean slab, 2 runs (64 atoms): 21 to 217 s each on 16 vCPUs (AMD EPYC).", "PBEsol single point of a clean slab, with the search for lower states, in the DFT code (64 atoms): 193 s on 16 vCPUs (AMD EPYC).", "PBEsol states of a free atom in the DFT code (1 atoms): 22 s on 8 vCPUs (AMD EPYC).", "PBEsol points that settle a saddle, and its search for lower states, in the DFT code (65 atoms): 74 s on one H100.", "PBEsol points that settle a minimum, and its search for lower states, in the DFT code, 2 runs (65 atoms): 37 s each on one H100.", "search for sites and paths on the learned potential PET-OMAD-S v1.0.0, corrected to the DFT points so far, 2 runs (65 atoms): 138 to 154 s each on 8 vCPUs (Intel Xeon).", "PBEsol single points that steer the search in the DFT code (65 atoms): 15 s on one H100.", "RPBE relaxation of a bulk metal in the DFT code (1 atoms): 8 s on 8 vCPUs (AMD EPYC).", "RPBE relaxation of a clean slab, 2 runs (64 atoms): 15 to 217 s each on 16 vCPUs (AMD EPYC).", "RPBE single point of a clean slab, with the search for lower states, in the DFT code (64 atoms): 237 s on 16 vCPUs (AMD EPYC).", "RPBE states of a free atom in the DFT code (1 atoms): 31 s on 8 vCPUs (AMD EPYC).", "RPBE points that settle a saddle, and its search for lower states, in the DFT code, 2 runs (65 atoms): 38 to 129 s each on one H100.", "RPBE points that settle a minimum, and its search for lower states, in the DFT code, 4 runs (65 atoms): 32 to 40 s each on one H100.", "RPBE single points that steer the search in the DFT code, 2 runs (65 atoms): 21 to 25 s each on one H100."]}